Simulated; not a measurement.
{"formula": "GdInTeO6", "space_group": "P312", "property": "band gap", "method": {"name": "HSE06, without phonons or spin–orbit coupling, but for the values that name the coupling", "program": "dft", "known_error": "In our tests on crystals other than halides to which it gave 4 to 6 eV, HSE06 missed 14 measured band gaps by 0.4 eV on average, nearly always too narrow, and 28 edges of absorption by as much, either way."}, "notes": ["The least direct gap is taken within one spin.", "HSE06's band edges were sought on its k-mesh, at points where the ground state's bands lie at or near their edges, and where its own levels pointed to a narrower gap. So a place that symmetry doesn't fix is usually taken from those bands, and is only rough.", "That is with the moments along c, and is only an estimate, since a magnet's band edges may be other states in the two methods.", "Coordinates of k are in the reciprocal axes of the conventional cell.", "The remaining notes are on the crystal's structure and ground state.", "r²SCAN can choose the wrong magnetic order, or give one to a crystal that really has none."], "caution": "The crystal's structure or ground state is in some doubt; see the notes after the results.", "structure": {"cell": {"a": 5.357, "c": 4.89}, "sites": [["Gd", "1a", 0, 0, 0], ["In", "1d", "1/3", "2/3", 0.5], ["Te", "1f", "2/3", "1/3", 0.5], ["O", "6l", 0.3721, 0.0317, 0.723]], "relaxed_in": "r²SCAN", "starting_structure": "a calculated one from the Alexandria database"}, "values": {"band_gap_eV": 4.55, "gap_type": "indirect", "valence_top_at": "near k = (0.66, −0.31, 0.11)", "conduction_bottom_at": "Γ", "least_direct_gap_eV": 4.73, "least_direct_gap_at": "Γ", "band_gap_with_spin_orbit_eV": 4.55}, "ground_state": {"method": "r²SCAN", "program": "dft", "energy_above_hull_meV_per_atom": 37, "band_gap_eV": 3.4, "band_gap_with_spin_orbit_eV": 3.4, "magnetic_order": "ferromagnetic", "kind_of_order_is_decided_in_this_method": false}, "notes_on_the_results": {"notes": ["Both edges belong to the majority spin.", "Spin–orbit coupling doesn't change the gap in r²SCAN on this structure, and so is taken not to change HSE06's.", "The remaining notes are on the crystal's structure and ground state.", "The magnetic order is undecided, since the lowest states are too close to rank with confidence.", "The gap depends on the order: in r²SCAN and on the same k-points, another state, with opposed spins and no net moment, has a gap that is 0.06 eV wider."]}, "run_times": {"this_property": ["HSE06 single point with band energies (9 atoms, 4×4×4 k-mesh, bands at 3 k-points, spin-polarised): 42 s on 16 vCPUs (Intel Xeon)."]}}